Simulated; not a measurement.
{"formula": "MgGe2O5", "space_group": "P-1", "property": "doping limits", "method": {"name": "r²SCAN supercells of the charged native defects, at one k-point, corrected for their size, and set against HSE06's band edges", "program": "VASP 6.6.1, with our DFT code for the band edges and the permittivity, and pydefect 0.10.1 for the correction", "known_error": "Where two crystals' limits differed by 0.75 eV or more, the one with the lower value had reached the higher measured carrier density in 26 of 26 p-type pairs, mostly against three oxides, and 36 of 47 n-type ones, and in wide gaps the limits can be too hopeful by 0.7 eV or more."}, "notes": ["The limits are from vacancies of Mg, Ge and O; the vacancy of a whole GeO₄ ion; interstitial Mg, Ge and O; the antisites O on Mg, O on Ge, Mg on O, Ge on O, Ge on Mg and Mg on Ge. Of the sites of O, only three were calculated. Net charges are in brackets, with any spin. With its electrons paired, each is taken at its usual charges, or, if it has none, at growing charges of both signs, up to one that is too great for it, and beyond 4 only as far as its ions' full charges lead. Unpaired electrons are tried where one of those states has a level for them. A listed state needn't be the defect's stable one anywhere in the gap, and at a high charge may include carriers that the host traps beside it. No molecular ion was calculated as an interstitial. The supercell has 80 atoms, and its images lie 9.6 Å apart. There, at one mean-value k-point, away from Γ, VASP relaxed 137 defect structures with PBEsol, and then, with r²SCAN, each defect's best at each charge that it held. A relaxation stops, often at its first step in the second functional, once it is predicted to gain under 4 meV more in the first or 8 meV in the second, and that gain is counted. One that runs out of steps may have up to 50 meV left. The size correction (after Kumagai and Oba) uses a static permittivity of 10.5 to 12.9 by axis.", "A limit is the Fermi level at which the first of these native defects costs nothing, and says nothing of whether a dopant dissolves or is shallow.", "The remaining notes are on the crystal's structure and ground state.", "The gap in r²SCAN is typically 20 to 30% too narrow, by our tests."], "caution": "Some of these results are doubtful; see the notes after them.", "values": {"host_band_gap_eV": 4.66, "p_type_limit_above_valence_band_eV": 1.44, "n_type_limit_below_conduction_band_eV": 0.56, "growth_for_these_limits": "the best for each doping"}, "structure": {"cell": {"a": 5.081, "b": 5.491, "c": 6.727, "alpha": 105.87, "beta": 97.64, "gamma": 111.55}, "sites": [["Mg", "2i", 0.3628, 0.7321, 0.2604], ["Ge", "1a", 0, 0, 0], ["Ge", "1b", 0, 0, 0.5], ["Ge", "2i", 0.3083, 0.678, 0.7593], ["O", "2i", 0.0087, 0.356, 0.1507], ["O", "2i", 0.1215, 0.9542, 0.2504], ["O", "2i", 0.2847, 0.8559, 0.5776], ["O", "2i", 0.3122, 0.359, 0.6218], ["O", "2i", 0.408, 0.1965, 0.0045]], "relaxed_in": "r²SCAN", "starting_structure": "a guess, made by putting other elements into another crystal's structure, and relaxing or resizing it with learned potentials"}, "ground_state": {"method": "r²SCAN", "program": "our DFT code", "energy_above_hull_meV_per_atom": 33, "magnetic_order": "none"}, "notes_on_the_results": {"notes": ["Aligned by the mean electrostatic potential, HSE06's valence-band top lies 0.89 eV below r²SCAN's, and its conduction-band bottom 0.30 eV above r²SCAN's, whose gap is 3.48 eV with the supercell's settings. The chemical potentials are bounded by the crystal's competing phases, calculated in our DFT code with r²SCAN at 0 K, and by O₂ at 1000 K and 1 bar, with free energies from CODATA and the NIST-JANAF tables. Any lower form of its own formula is ignored. These energies put the crystal 33 meV per atom above its competing phases of other formulas, so it is taken as level with them, which narrows the chemical potentials' range or fixes them.", "p-type limit: 1.44 eV, counted from the valence-band top into the gap. With the Fermi level there, Ge on Mg (2+) costs nothing. This is with chemical potentials, counted from the elements at 0 K, of −5.20 eV for Mg, −3.25 eV for Ge and −1.10 eV for O, in equilibrium with O₂ gas at 1000 K and 1 bar, solid GeO₂ from the Materials Project and solid MgGeO₃ from the Materials Project.", "In that growth, with the Fermi level at the valence-band top, the formation energies, in the order in which the donors would pin it, are −2.87 eV for Ge on Mg (2+), −2.14 eV for the O vacancy (2+), −3.75 eV for the GeO₄ vacancy (4+), −3.34 eV for interstitial Ge (4+), −1.43 eV for interstitial Mg (2+), −2.73 eV for Ge on O (6+), −1.75 eV for Mg on O (4+), −1.52 eV for Ge on O (5+, spin 1/2), −0.74 eV for Ge on O (4+), −0.52 eV for the GeO₄ vacancy (3+, spin 1/2), 0.01 eV for Mg on O (3+, spin 1/2), 0.21 eV for interstitial Ge (3+, spin 1/2), 1.57 eV for Ge on O (3+, spin 1/2), 0.58 eV for Ge on Mg (+, spin 1/2), 1.67 eV for Mg on O (2+), 0.89 eV for the O vacancy (+, spin 1/2), 2.42 eV for interstitial Ge (2+), 3.60 eV for Ge on O (2+), 6.00 eV for O on Ge (2+), 4.74 eV for O on Mg (+, spin 1/2) and 6.56 eV for O on Ge (+, spin 1/2). Ge on Mg (2+) has 6 O at 1.89 to 2.07 Å, where Mg had 6 O at 2.02 to 2.30 Å.", "n-type limit: 0.56 eV, counted from the conduction-band bottom into the gap. With the Fermi level there, Mg on Ge (2−) costs nothing. This is with chemical potentials, counted from the elements at 0 K, of −3.57 eV for Mg, 0.00 eV for Ge and −2.73 eV for O, in equilibrium with elemental Ge, solid GeO₂ from the Materials Project and solid MgGeO₃ from the Materials Project.", "In that growth, with the Fermi level at the conduction-band bottom, the formation energies, in the order in which the acceptors would pin it, are −1.12 eV for Mg on Ge (2−), −0.30 eV for the Mg vacancy (2−), 0.69 eV for the Ge vacancy (4−), 2.80 eV for O on Mg (4−), 2.53 eV for the Ge vacancy (3−, spin 1/2), 5.41 eV for O on Ge (6−), 2.14 eV for interstitial O (2−), 5.66 eV for O on Ge (5−, spin 1/2), 3.83 eV for O on Mg (3−, spin 1/2), 5.65 eV for Ge on O (4−), 5.70 eV for O on Ge (4−), 5.35 eV for Ge on O (3−, spin 1/2), 8.49 eV for Mg on O (4−), 4.48 eV for O on Mg (2−), 6.97 eV for O on Ge (3−, spin 1/2), 5.00 eV for Ge on O (2−), 7.96 eV for Mg on O (3−, spin 1/2), 2.70 eV for the Mg vacancy (−, spin 1/2), 6.29 eV for Mg on O (2−), 3.49 eV for interstitial O (−, spin 1/2), 8.21 eV for O on Ge (2−), 5.29 eV for Ge on O (−, spin 1/2), 6.65 eV for O on Mg (−, spin 1/2) and 9.95 eV for O on Ge (−, spin 1/2). Where a defect costs more at a greater charge, by these energies it never takes that charge with the Fermi level in the gap. Mg on Ge (2−) has 6 O at 1.97 to 2.15 Å, where Ge had 6 O at 1.85 to 1.96 Å.", "HSE06 often falls short in a gap this wide. DD-RSH-CAM, a hybrid whose exact exchange follows the crystal's screening in r²SCAN, puts the band edges 6.4 eV apart, by our DFT code and without spin–orbit coupling. In oxides that is often 0.5 eV or more too wide. With its edges in place of HSE06's, the same defects would give a p-type limit of 2.73 eV and an n-type limit of 1.01 eV. In our tests on four oxides and nitrides, published n-type limits lay within about 0.2 eV of DD-RSH-CAM's, and three p-type ones between the two hybrids'.", "O on Mg (2+), O on Ge (4+), O on Ge (3+) and Mg on Ge (−) are left out, since each doesn't hold that charge here, and takes electrons from the valence band or from distant atoms. Mg on O (−) is left out, since it doesn't hold that charge here, and gives electrons to the conduction band or to distant atoms. Whether a defect holds a charge was tested only in PBEsol or r²SCAN, so a state that is left out might be held with the Fermi level between r²SCAN's band edge and HSE06's.", "The remaining notes are on the crystal's structure and ground state.", "Learned potentials relaxed some other structures of this formula and put them higher, and DFT didn't calculate them, so one may still be lower."]}, "run_times": {"this_property": ["Our DFT code, r²SCAN single point (16 atoms, 60 k-points): 7 s on 4 vCPUs (AMD EPYC).", "Our DFT code, HSE06 single point with band energies (16 atoms, 48 k-points, bands at 1 k-point): 63 s on 16 vCPUs (AMD EPYC).", "Our DFT code, r²SCAN single point with band energies (16 atoms, 120 k-points, bands at 4 k-points): 7 s on 16 vCPUs (AMD EPYC).", "Our DFT code, r²SCAN DFPT Γ-point phonons, permittivity and Born charges with their ground state (16 atoms, 60 k-points, further k-points of its own for the field's response): 37 s on 16 vCPUs (AMD EPYC).", "pydefect, finite-size charge corrections, 182 runs: 2 to 3 s each on 4 vCPUs, summing to 7.6 min.", "Our DFT code, r²SCAN DFPT permittivity and Born charges with their ground state (16 atoms, 60 k-points, further k-points of its own for the field's response): 16 s on 16 vCPUs (AMD EPYC).", "Our DFT code, RPA@r²SCAN dielectric matrix at one q-point with its ground state (16 atoms, 4 k-points, 676 empty bands, 150 eV screening cutoff): 12 s on 16 vCPUs (AMD EPYC).", "Our DFT code, DD-RSH-CAM single point (16 atoms, 48 k-points): 45 s on 16 vCPUs (AMD EPYC).", "Our DFT code, DD-RSH-CAM's screened stand-in single point with band energies (16 atoms, 48 k-points, bands at 1 k-point): 51 s on 16 vCPUs (AMD EPYC).", "Its runs, timed or not, include those on the perfect crystal, and any on an element, but not those behind its hull of competing phases."]}}